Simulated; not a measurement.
{"formula": "CsBi4Te6", "space_group": "C2/m", "property": "the gap, split-off energies, and Rashba and valley splittings of an insulator", "method": {"name": "a study of the band edges with spin–orbit coupling, starting from the crystal as relaxed in r²SCAN+rVV10", "program": "dft", "settings": {"functional": "r2SCAN"}, "run_in": "r²SCAN with spin–orbit coupling", "as_run": ["The DFT code calculated the crystal again in r²SCAN with spin–orbit coupling, self-consistently and with no atom moved."], "in_general": "The DFT code finds the band edges self-consistently with spin–orbit coupling, on the ground state's structure. A Rashba or other linear coefficient is half the slope at which the spins' branches part, from where time reversal joins them. In r²SCAN, split-off energies lie typically 5% under the measurements in Carrier and Wei (arXiv:cond-mat/0403409). One giant Rashba splitting matches Sakano's photoemission (arXiv:1205.3005). The gaps are too narrow. The DFT code gives the levels and spins. Our own scripts take their differences and slopes, and take the crystal field out of a split-off energy by Hopfield's model."}, "notes": ["The DFT code calculated the crystal again in r²SCAN with spin–orbit coupling, self-consistently and with no atom moved."], "values": {"band_gap_with_spin–orbit_coupling_in_r²SCAN_in_eV": 0, "split-off_energy_of_the_valence_edge_in_r²SCAN_in_eV": null, "spin_splitting_at_the_valence_edge_in_r²SCAN_in_meV": null, "linear_coefficient_of_the_valence_edge's_spin_splitting_in_r²SCAN_in_eV_Å": null, "share_of_Rashba's_pattern_in_the_valence_edge's_spins_in_r²SCAN_in_%": null, "share_of_the_valence_edge's_spins_on_one_axis_in_r²SCAN_in_%": null, "overall_share_of_the_valence_edge's_spins_on_one_axis_in_r²SCAN_in_%": null, "split-off_energy_of_the_conduction_edge_in_r²SCAN_in_eV": null, "spin_splitting_at_the_conduction_edge_in_r²SCAN_in_meV": null, "linear_coefficient_of_the_conduction_edge's_spin_splitting_in_r²SCAN_in_eV_Å": null, "share_of_Rashba's_pattern_in_the_conduction_edge's_spins_in_r²SCAN_in_%": null, "share_of_the_conduction_edge's_spins_on_one_axis_in_r²SCAN_in_%": null, "overall_share_of_the_conduction_edge's_spins_on_one_axis_in_r²SCAN_in_%": null, "valley_splitting_of_the_valence_edge_in_r²SCAN_in_meV": null}, "structure": {"cell": {"a": 52.026, "b": 4.397, "c": 14.53, "beta": 101.23}, "sites": [["Cs", "4i", 0.0542, 0, 0.0111], ["Cs", "4i", 0.3129, 0, 0.9845], ["Bi", "4i", 0.0149, 0, 0.2931], ["Bi", "4i", 0.0404, 0, 0.6387], ["Bi", "4i", 0.1359, 0, 0.2515], ["Bi", "4i", 0.1634, 0, 0.5912], ["Bi", "4i", 0.2646, 0, 0.2431], ["Bi", "4i", 0.2873, 0, 0.5894], ["Bi", "4i", 0.3848, 0, 0.223], ["Bi", "4i", 0.4105, 0, 0.5605], ["Te", "4i", 0.0808, 0, 0.2882], ["Te", "4i", 0.1055, 0, 0.6006], ["Te", "4i", 0.1244, 0, 0.9186], ["Te", "4i", 0.2027, 0, 0.2576], ["Te", "4i", 0.2251, 0, 0.575], ["Te", "4i", 0.2393, 0, 0.8976], ["Te", "4i", 0.3242, 0, 0.2592], ["Te", "4i", 0.346, 0, 0.5721], ["Te", "4i", 0.3775, 0, 0.8881], ["Te", "4i", 0.4418, 0, 0.2182], ["Te", "4i", 0.4665, 0, 0.5345], ["Te", "4i", 0.4922, 0, 0.8523]], "relaxed_in": "r²SCAN+rVV10", "starting_structure": "a measured one from the Crystallography Open Database"}, "notes_on_the_results": {"notes": ["Band gap with the coupling: none, or under 0.05 eV, against 0.55 eV without it. So the crystal has no band edges to tell of in this functional."]}, "run_times": {"this_calculation": ["r²SCAN single point, 2 runs (44 atoms): 22 s (20 k-points) and 33 s (40 k-points) on 16 vCPUs (AMD EPYC).", "r²SCAN single point with band energies, 4 runs (44 atoms, 40 k-points): from 59 s (bands at 20 k-points) to 1.9 min (bands at 37 k-points) on 16 vCPUs, summing to 5.8 min.", "r²SCAN+SOC single point with band energies (44 atoms, 20 k-points, with a search for the band edges over many further k-points): 12 min on 16 vCPUs (Intel Xeon).", "Together these used 5.1 vCPU-hours."]}}